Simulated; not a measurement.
{"property": "binding of a point defect to a dislocation", "host": "GaP", "host_structure": "zinc-blende", "dislocation": "perfect screw dislocation", "burgers_vector": "1/2⟨110⟩, 3.86 Å long", "line": "⟨110⟩", "form": "glide set, reconstructed with a double period, which in r²SCAN lies 0.04 eV/Å above the lowest form found", "defect": "N in place of P", "series": ["Substitutes for P, and its vacancy, at the perfect screw dislocation (glide set) in GaP, by defect", "N in place of P at the dislocations of GaP, by dislocation"], "definition": "The defect's energy in the perfect crystal less that at its best place found at the core, each over the same cell without it, so that a positive value means attraction. The defect is defined by the atoms added and removed, and may take any shape. The main value has the Fermi level at the middle of each method's own gap, and on each side the charge that HSE06 makes stable there, among those found. The cores' own bands keep their filling.", "cell": "A periodic cell of 576 atoms, 15.4 Å long along the line, has two straight dislocations of opposite sign. Each lies 19 Å from the nearest other, and the cell was strained to cancel its mean stress, except along the line. They were begun undissociated, and the cell is too small for widely split partials. One dislocation takes the defect.", "method": "Plane-wave PAW DFT in our DFT code, at 0 K, with no vibrations or spin–orbit coupling. Every run has a cutoff of 330 eV (the middle of its fade, and below the program's default for many elements) and Gaussian smearing of 0.01 eV. r²SCAN relaxed the structures, at its own lattice. The values in HSE06 and a dielectric-dependent r²SCAN hybrid (10.7% exact exchange, which is 1/ε∞ in r²SCAN) are single points on those. Each supercell's energy follows our DFT code's search for lower electronic states, magnetic ones included. The reference is a perfect supercell of 576 atoms with the same length along the line. Forces are under 0.02 eV/Å, at the k-point (¼, ¼, ¼). Charged cells have Kumagai and Oba's correction, with r²SCAN's static permittivity (a mean of 11.4), and the two cells are aligned by the potential at the atoms farthest from the cores. A charge counts only where our own test finds its carriers bound to the defect, and not spread through the cell or along a core. A carrier that only a hybrid's own relaxation would trap is missed.", "search": "At the core the learned potential PET-MAD made 63 relaxations, from unlike sites and from random leaps. At each charge of the main search another learned potential relaxed 42 starts. DFT relaxed 31 structures: the lowest of those and some sites picked for their strain or bonding, and at other charges its own lowest and some with a bond opened. The perfect crystal was searched likewise, with 5 in DFT.", "known_errors": "This kind of calculation missed its small check against measurements. In Si, r²SCAN binds neutral O 44% and neutral B 90% more strongly than measured, and neutral Au 53% more weakly, though measurements average over sites. A weaker check of sites, mostly against images of nitride alloys, passed with 9 of 10: in eight cases in GaN, AlN and diamond (four from one experiment) r²SCAN puts the solute on the observed side of the core, as its size alone would, and in GaN it picks the dislocation that gathers more Al, but not the one that gathers more Mg. Binding energies in other hosts, and the charge levels, are unchecked. In 15 repeats, a cell with 1.8 times the atoms changed r²SCAN's binding by 0.025 eV (3%) on average, and by up to 0.08 eV (20%) for a charged dopant in GaAs. In 5, a longer line changed it by 0.016 eV (1%) on average. In 29 random cases, two searches from different seeds, one twice as wide and neither with exchanges of atoms, gave main values within 0.05 eV in 25. For a vacancy and an interstitial in SiC they differed by 0.6 and 0.7 eV (19 and 66%). In 6 cases the energy at some charge differed by over 0.1 eV, so the other charges and the levels are less sure. On 67 bindings in 14 semiconductors, r²SCAN in VASP differed by 0.024 eV (2%) on average, and at most by 0.18 eV (43%), for Cu in InP. That leaves out five in which VASP ended in another spin state, and those in which it gave no value. In 58 tests of r²SCAN, PBEsol and RPBE on small cells, these settings gave forces within 0.5% of those at 600 eV with the default cores.", "charge": {"at_the_core": 0, "in_the_perfect_crystal": 0}, "binding_energy_eV": {"r²SCAN": 0.38, "HSE06": 0.38, "dielectric-dependent r²SCAN hybrid": 0.4}, "agreement": "All find attraction. They span 0.02 eV, or 5% of their mean size.", "by_charge": {"+2": {"r²SCAN at the core": "3 Ga at 1.82–1.94 Å, 0.0 μB", "r²SCAN in the perfect crystal": "leaves holes in a band"}, "+1": {"r²SCAN at the core": "3 Ga at 1.82–1.93 Å, 1.0 μB", "r²SCAN in the perfect crystal": "not calculated"}, "0": {"r²SCAN at the core": "4 Ga at 2.00–2.09 Å, 0.0 μB", "r²SCAN in the perfect crystal": "4 Ga at 2.05–2.06 Å, 0.0 μB", "binding_eV": {"r²SCAN": 0.38, "HSE06": 0.38}}, "−1": {"r²SCAN at the core": "3 Ga at 1.89–1.91 Å, 1.0 μB", "r²SCAN in the perfect crystal": "4 Ga at 2.04–2.05 Å, 1.0 μB", "binding_eV": {"r²SCAN": 1.17}}, "−2": {"r²SCAN at the core": "3 Ga at 1.87–1.88 Å, 0.0 μB", "r²SCAN in the perfect crystal": "4 Ga at 2.04–2.05 Å, 0.0 μB, and metastable, as freeing carriers to a band gains 0.22 eV"}}, "charge_levels": {"about": "Transitions between the charges that count, in eV above the perfect crystal's valence edge, so with no shallow, hydrogen-like ones. HSE06 has only the charges that r²SCAN makes stable, or nearly so, in or near its gap, at the core or in the crystal. The core's are given only within the window in which the clean core stays neutral, as judged by the clean array's bands and by opening a bond to trap two carriers. Here it's narrowed by a deeper trap, which separate runs found by relaxing a guest's charged form without the guest.", "r²SCAN": {"crystal's_gap": 1.85, "in_the_perfect_crystal": "none found", "window": [0.16, 1.29], "at_the_core": {"+2/0": 0.2, "0/−2": 0.92}, "binding_eV_with_the_Fermi_level_at_the_window's_ends": [0.46, 1.11]}, "HSE06": {"crystal's_gap": 2.23, "in_the_perfect_crystal": "none found", "window": [0.4, 1.68], "at_the_core": {"+2/0": 0.49, "0/−2": 1.25}, "binding_eV_with_the_Fermi_level_at_the_window's_ends": [0.56, 1.24]}}, "by_place": {"about": "r²SCAN's binding at each unlike place that it relaxed, with the charge 0 there and in the perfect crystal.", "columns": ["x from the core's middle (Å)", "y", "the clean site's volume (% over the crystal's)", "nearest atoms", "binding (eV)"], "rows": [[3.8, -0.3, -4.0, "4 Ga at 2.00–2.09 Å", 0.38], [1.6, -3.5, -3.7, "4 Ga at 2.01–2.08 Å", 0.35], [0.6, -0.5, 1.3, "3 Ga at 1.84–1.93 Å", 0.25], [0.6, -0.4, 1.3, "3 Ga at 1.88–1.89 Å", 0.23], [-3.2, -0.2, -0.3, "4 Ga at 2.02–2.09 Å", 0.19], [-1.0, 3.1, -0.1, "4 Ga at 2.02–2.08 Å", 0.17], [-9.6, -9.6, 0.1, "4 Ga at 2.05–2.06 Å", -0.01, "between the dislocations"], [0.6, -0.4, 1.1, "3 Ga at 1.82–1.93 Å", -0.05], [-1.0, 3.0, 4.9, "4 Ga at 2.03–2.11 Å", -0.23], [0.7, -0.4, 1.3, "3 Ga at 1.83–1.93 Å", -0.39], [0.5, -0.4, 1.3, "1 P + 2 Ga at 1.85–2.08 Å", -0.62]]}, "structures_in_r²SCAN": {"about": "Of the main states. Atoms are given in Å from the guest, with z along the line, and at the core y normal to {111}. The crystal's nearest neighbours are 2.36 Å apart. A Löwdin charge depends on its basis, and suits only a comparison of the two places.", "clean_core": {"period_ang": 7.71, "in_7.71_ang_of_line": {"rings_of_3_4_5_or_7_atoms": {"5": 4, "7": 8}, "atoms_without_their_four_usual_neighbours": {"Ga bonded to 1 Ga and 3 P": 2, "P bonded to 3 Ga and 1 P": 2}}, "shortest_and_longest_bonds_ang": {"Ga–P": [2.3, 2.52], "P–P": [2.3, 2.3], "Ga–Ga": [2.62, 2.62]}, "least_and_greatest_bond_angle_deg": [91, 127]}, "at_the_core": {"ang_from_the_core's_middle": 3.8, "clean_site's_Voronoi_volume_percent_over_the_crystal's": -4.0, "clean_site's_neighbours": {"Ga": 4}, "electron's_potential_energy_at_the_clean_site_over_the_far_atoms'_eV": 0.07, "nearest_atoms": "4 Ga at 2.00–2.09 Å", "ang_off_its_site": 0.05, "host_atoms_that_moved_over_0.3_bonds": 0, "Lowdin_charge_e": -0.73, "moment_added_to_the_cell_muB": 0.0, "atoms": ["N 0.00 0.00 0.00", "Ga 1.87 0.72 0.11", "Ga -1.02 0.74 -1.57", "Ga -0.02 -2.05 -0.26", "Ga -1.09 0.67 1.65", "P -3.26 -0.10 0.85", "P -3.23 -0.07 -1.43", "P -1.33 3.10 -1.18", "P 1.04 -3.04 1.62", "P 3.12 0.04 -1.83", "P 1.95 3.11 0.47", "P 3.13 0.04 1.99", "P -0.21 0.02 -3.78", "P -0.20 0.02 3.79", "P -2.15 -3.18 -0.58", "P 1.04 -3.06 -2.19", "P -1.35 3.03 2.57"]}, "in_the_perfect_crystal": {"nearest_atoms": "4 Ga at 2.05–2.06 Å", "ang_off_its_site": 0.0, "host_atoms_that_moved_over_0.3_bonds": 0, "Lowdin_charge_e": -0.72, "moment_added_to_the_cell_muB": 0.0, "relaxation_volume_from_the_cell's_pressure_ang3": -21.8, "atoms": ["N 0.00 0.00 0.00", "Ga 1.94 0.68 0.00", "Ga 0.00 -2.05 0.00", "Ga -0.97 0.68 1.68", "Ga -0.97 0.68 -1.68", "P 1.09 -3.07 -1.89", "P 1.09 -3.07 1.89", "P 3.26 0.00 1.89", "P 3.26 0.00 -1.89", "P -3.26 0.00 1.88", "P -3.26 0.00 -1.88", "P -1.08 3.07 1.88", "P -1.08 3.07 -1.88", "P -2.17 -3.07 0.00", "P 2.17 3.07 0.00", "P 0.00 0.00 3.78", "P 0.00 0.00 -3.78"]}}, "run_times": ["r²SCAN relaxation of the host alone in the dipole's cell, with a search for lower electronic states, in our DFT code (576 atoms): 46 s on one H200.", "a search of a defect's sites and shapes, with the learned potential PET-MAD, 2 runs (576 atoms): 265 to 310 s each on 16 vCPUs (AMD EPYC, AMD EPYC 9755).", "r²SCAN relaxation of the defect in the dipole's cell, with a search for lower electronic states, in our DFT code, 31 runs (576 atoms): 45 to 142 s each on one H100.", "relaxations with a learned potential, and not DFT, 9 runs (576 atoms): 4 to 16 s each on one shared H100.", "r²SCAN relaxation of the host after the guest has left, in the dipole's cell, with a search for lower electronic states, in our DFT code, 6 runs (576 atoms): 46 to 61 s each on one H100.", "HSE06 single point of the defect in the dipole's cell, with a search for lower electronic states, in our DFT code, 3 runs (576 atoms): 93 to 102 s each on one H100.", "HSE06 single point of the host alone in the dipole's cell, with a search for lower electronic states, in our DFT code (576 atoms): 79 s on one H200.", "r²SCAN relaxation of carriers that the clean core traps, in the dipole's cell, with a search for lower electronic states, in our DFT code, 4 runs (576 atoms): 43 to 82 s each on one H200.", "HSE06 single point of carriers that the clean core traps, in the dipole's cell, with a search for lower electronic states, in our DFT code (576 atoms): 101 s on one H100.", "HSE06 single point of carriers that the clean core traps, in the dipole's cell, with a search for lower electronic states, in our DFT code, 2 runs (576 atoms): 78 to 92 s each on one H200.", "dielectric-dependent r²SCAN hybrid single point of the defect in the dipole's cell, with a search for lower electronic states, in our DFT code (576 atoms): 129 s on one H100.", "dielectric-dependent r²SCAN hybrid single point of the host alone in the dipole's cell, with a search for lower electronic states, in our DFT code (576 atoms): 114 s on one H200.", "r²SCAN relaxation of the host alone in the perfect supercell, with a search for lower electronic states, in our DFT code (576 atoms): 35 s on one H200.", "r²SCAN relaxation of the defect in the perfect supercell, with a search for lower electronic states, in our DFT code, 5 runs (576 atoms): 45 to 160 s each on one H100.", "HSE06 single point of the defect in the perfect supercell, with a search for lower electronic states, in our DFT code, 3 runs (576 atoms): 93 to 228 s each on one H100.", "HSE06 single point of the host alone in the perfect supercell, with a search for lower electronic states, in our DFT code (576 atoms): 79 s on one H200.", "dielectric-dependent r²SCAN hybrid single point of the defect in the perfect supercell, with a search for lower electronic states, in our DFT code (576 atoms): 127 s on one H100.", "dielectric-dependent r²SCAN hybrid single point of the host alone in the perfect supercell, with a search for lower electronic states, in our DFT code (576 atoms): 112 s on one H200."]}